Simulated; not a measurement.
{"formula": "Y6C2PSe3", "space_group": "C2/m", "property": "Bader charges", "method": {"name": "r²SCAN, with Bader's analysis of the density", "program": "our DFT code", "known_error": "In our tests on over 100 crystals, our DFT code's and VASP's mean charges of an element differed by 0.01 e in the median, and by about 0.3 e at most, in perchlorates, where our DFT code's match a calculation with all the electrons."}, "notes": ["A Bader charge is not an oxidation state: in a salt it's usually smaller, and in an alloy it also counts how the atoms share the space.", "Our own script averages the atoms' charges, and gives any maximum of the density on a bond between two like atoms of a non-metal or metalloid to those atoms.", "Electrons between the atoms, as in an electride, count as an atom's unless the density has a maximum there."], "values": {"mean_charges_e": {"Y": 1.83, "C": -2.33, "P": -1.94, "Se": -1.45}, "mean_basin_volumes_Å3": {"Y": 14.9, "C": 22.4, "P": 28.9, "Se": 30.8}}, "structure": {"cell": {"a": 17.236, "b": 3.855, "c": 7.982, "beta": 105.36}, "sites": [["Y", "4i", 0.1675, 0, 0.1202], ["Y", "4i", 0.1783, 0, 0.5587], ["Y", "4i", 0.4825, 0, 0.7492], ["C", "4i", 0.3308, 0, 0.6634], ["P", "2a", 0, 0, 0], ["Se", "2c", 0, 0, 0.5], ["Se", "4i", 0.3372, 0, 0.1677]], "relaxed_in": "r²SCAN", "starting_structure": "a calculated one from the Alexandria database"}, "ground_state": {"method": "r²SCAN", "program": "our DFT code", "energy_above_hull_meV_per_atom": 4, "magnetic_order": "none"}, "run_times": {"this_property": ["Our DFT code, r²SCAN single point with Bader charges (12 atoms, 405 k-points): 16 s on 16 vCPUs (AMD EPYC)."]}}